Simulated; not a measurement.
{"formula": "SrMoO3(SeO3)", "space_group": "P-1", "property": "spin–orbit splittings at the band edges", "method": {"name": "r²SCAN with spin–orbit coupling", "program": "dft", "known_error": "In our tests on 11 semiconductors with no atom heavier than tellurium, r²SCAN's split-off energies were typically 5% under the measured ones (in Carrier and Wei, arXiv:cond-mat/0403409), while its gaps are usually too narrow, and its spin splittings have had only one test against measurement (Sakano et al., arXiv:1205.3005)."}, "notes": ["The bands, and so the gap, were made self-consistent with spin–orbit coupling, with no atom moved.", "The crystal has an inversion, which with time reversal keeps every level twofold, so no band's spins are split.", "Coordinates of k are in the reciprocal axes of the conventional cell.", "The remaining notes are on the crystal's structure and ground state.", "The gap in r²SCAN is typically 20 to 30% too narrow, by our tests."], "structure": {"cell": {"a": 6.861, "b": 7.229, "c": 10.826, "alpha": 80.73, "beta": 78.49, "gamma": 89.42}, "sites": [["Sr", "2i", 0.1571, 0.2111, 0.1537], ["Sr", "2i", 0.2606, 0.3604, 0.488], ["Mo", "2i", 0.3345, 0.0553, 0.7936], ["Mo", "2i", 0.3335, 0.5496, 0.8022], ["Se", "2i", 0.1214, 0.6918, 0.2143], ["Se", "2i", 0.2178, 0.8571, 0.528], ["O", "2i", 0.012, 0.109, 0.8051], ["O", "2i", 0.0187, 0.1817, 0.393], ["O", "2i", 0.0216, 0.4781, 0.8228], ["O", "2i", 0.0817, 0.6304, 0.3745], ["O", "2i", 0.2304, 0.7855, 0.8235], ["O", "2i", 0.2924, 0.0665, 0.9537], ["O", "2i", 0.3016, 0.0284, 0.6013], ["O", "2i", 0.3224, 0.4457, 0.9568], ["O", "2i", 0.3342, 0.6557, 0.5875], ["O", "2i", 0.3619, 0.3141, 0.7248], ["O", "2i", 0.4128, 0.3889, 0.2467], ["O", "2i", 0.4192, 0.0067, 0.2379]], "relaxed_in": "r²SCAN", "starting_structure": "a guess, made by putting other elements into another crystal's structure, and relaxing or resizing it with learned potentials"}, "values": {"r²SCAN_gap_without_the_coupling_eV": 2.66, "r²SCAN_gap_with_the_coupling_eV": 2.65, "valence_top_at": "zone-boundary point k = (0, 0, 0.5)", "conduction_bottom_at": "zone-boundary point k = (0, 0.5, 0)", "valence_spin_splitting_meV": 0, "valence_spin_splitting_coefficient_α_eV_Å": 0, "conduction_spin_splitting_meV": 0, "conduction_spin_splitting_coefficient_α_eV_Å": 0}, "ground_state": {"method": "r²SCAN", "program": "dft", "energy_above_hull_meV_per_atom": 0, "magnetic_order": "none"}, "notes_on_the_results": {"notes": ["Without the coupling, neither edge is a threefold level that lies clear of the other bands, so no split-off energy is given."]}, "run_times": {"this_property": ["r²SCAN+SOC single point with band energies (36 atoms, 24 k-points, with a search for the band edges over many further k-points): 44 s on 16 vCPUs (AMD EPYC)."]}}